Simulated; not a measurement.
{"formula": "CsCeThTe6", "space_group": "Amm2", "property": "band gap", "method": {"name": "HSE06, without phonons or spin–orbit coupling", "program": "dft", "known_error": "In our tests HSE06 left no gap in two magnets that are measured to have one of about 1 eV or more."}, "notes": ["The calculation keeps the crystal's symmetry, so it could miss a gap that needs orbitals or charges to order, or atoms to pair.", "The remaining notes are on the crystal's structure and ground state.", "r²SCAN leaves the 4f electron of trivalent Ce at the Fermi level, which can make an insulator a metal. A partly filled 4f shell has several states in r²SCAN, and a calculation can end in one that is up to 0.1 eV per atom above the lowest.", "r²SCAN+rVV10 can give a metal moments that are too large, or that the real one lacks, and can choose the wrong order."], "caution": "Some of these results are doubtful; see the notes after them.", "structure": {"cell": {"a": 6.065, "b": 4.47, "c": 25.22}, "sites": [["Cs", "2a", 0, 0, 0], ["Ce", "2a", 0, 0, 0.1845], ["Th", "2b", 0.5, 0, 0.8169], ["Te", "2a", 0, 0, 0.7744], ["Te", "2b", 0.5, 0, 0.2284], ["Te", "4c", 0.245, 0, 0.6125], ["Te", "4c", 0.2583, 0, 0.3903]], "relaxed_in": "r²SCAN+rVV10", "starting_structure": "a calculated one, made by putting other elements into a structure from the Materials Project or the Crystallography Open Database and relaxing it with the learned potential PET-OMat"}, "values": {"band_gap_eV": 0.0, "sizes_of_the_largest_moments_within_atomic_spheres_μB": {"Ce": 1}}, "ground_state": {"method": "r²SCAN+rVV10", "program": "dft", "energy_above_hull_meV_per_atom": 20, "band_gap_eV": 0.0, "band_gap_with_spin_orbit_eV": 0.0, "magnetic_order": "ferromagnetic", "kind_of_order_is_decided_in_this_method": false}, "notes_on_the_results": {"notes": ["Neither spin has a gap at the Fermi level in HSE06.", "HSE06's run for the gap ends with other moments than the ground state's: the net moment per formula unit goes from 0.50 to 1.00 μB.", "The remaining notes are on the crystal's structure and ground state.", "The magnetic order is undecided, since an order that lay near or below parallel spins in rougher runs has no final run on this structure."]}, "run_times": {"this_property": ["HSE06 single point with band energies, with its SCF unconverged, 2 runs (9 atoms, 60 k-points, bands at 10 k-points, spin-polarised): 2.4 to 3.6 min each on 16 vCPUs (Intel Xeon).", "PBEsol+U single point, 3 runs (9 atoms, 15 k-points, spin-polarised): 18 s to 1.8 min each on 4 vCPUs (Intel Xeon), summing to 2.8 min.", "PBEsol+U search for the lowest filling of the orbitals (9 atoms, 15 k-points, spin-polarised, light settings): 97 s on 4 vCPUs (Intel Xeon).", "HSE06 single point with band energies (9 atoms, 60 k-points, bands at 10 k-points, spin-polarised): 11 min on 32 vCPUs (Intel Xeon).", "Together these used 7.8 vCPU-hours."]}}